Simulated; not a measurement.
{"formula": "VCrGa", "space_group": "P3m1", "property": "relaxed structure and formation energy", "method": {"name": "r²SCAN", "program": "dft", "known_error": "On magnetic metals in our tests, it missed measured formation enthalpies by 0.08 eV per atom and volumes by 2% on average. Its competing phases and elements may have used any of our builds. Put on one zero, their energies agreed within 0.13 meV per atom in nine of ten, but about one magnetic run in fifty ended in another state."}, "notes": ["A learned potential took the relaxation's first steps, and DFT finished it. No distortion of lower symmetry was looked for, except any that an order of spins or orbitals brings, so the crystal may be unstable against one.", "The hull is built from a list of measured and predicted phases of these elements, in the same method. Most of those were relaxed by a learned potential and then loosely by DFT, which in a few left the potential's cell as it was.", "In our tests the cohesive energies of 22 transition metals missed by 0.4 eV per atom on average, and a compound carries its elements' errors in proportion.", "The states at the Fermi level are averaged over about 0.1 eV.", "The formation energy is relative to bcc V, antiferromagnetic bcc Cr and α-Ga.", "r²SCAN puts the magnetic metals Cr, Fe and Co too low in energy beside many of their compounds, so one that has been made can seem unstable, most of all where that element is among its competing phases. In our tests, the formation energies of CoSb, Co₂P, Zr₂Co, HfCo₂, FeGe, FeSi and Cr₃Si lay about 0.1 to 0.2 eV per atom above measured ones, but those of Pt's alloys with Cr or Fe (CrPt₃, FePt, FePt₃ and Fe₃Pt) lay about as far below.", "r²SCAN can give a metal moments that are too large, or that the real one lacks, and can choose the wrong order."], "structure": {"cell": {"a": 4.225, "c": 2.622}, "sites": [["V", "1a", 0, 0, 0], ["Cr", "1b", "1/3", "2/3", 0.2581], ["Ga", "1c", "2/3", "1/3", 0.6135]], "relaxed_in": "r²SCAN", "before_relaxation": {"source": "a calculated one from the Alexandria database", "space_group": "P3m1", "cell": {"a": 4.184, "c": 2.587}, "sites": [["V", "1a", 0, 0, 0], ["Cr", "1b", "1/3", "2/3", 0.2501], ["Ga", "1c", "2/3", "1/3", 0.6072]]}}, "values": {"formation_energy_eV_per_atom": -0.114, "energy_above_hull_meV_per_atom": 94, "cohesive_energy_eV_per_atom": 3.78, "band_gap_eV": 0.0, "states_at_fermi_level_per_eV_per_atom": 0.34, "unenhanced_sommerfeld_coefficient_mJ_per_K2_per_mol_of_atoms": 0.79, "density_g_per_cm3": 7.07, "volume_Å3_per_atom": 13.51, "magnetic_order": "antiferromagnetic", "kind_of_order_is_decided_in_this_method": true, "net_moment_μB_per_formula_unit": 0.0, "dimensions_of_bonding": 3, "is_polar": true, "nearest_neighbours_Å": {"V–Cr": 2.53, "Cr–Ga": 2.61}, "neighbours": {"V": "6 Cr (3 at 2.53 and 3 at 3.12 Å), 2 V at 2.62 Å and 6 Ga (3 at 2.64 and 3 at 2.92 Å)", "Cr": "6 V (3 at 2.53 and 3 at 3.12 Å), 6 Ga (3 at 2.61 and 3 at 2.97 Å) and 2 Cr at 2.62 Å", "Ga": "6 Cr (3 at 2.61 and 3 at 2.97 Å), 2 Ga at 2.62 Å and 6 V (3 at 2.64 and 3 at 2.92 Å)"}, "lowest_mixture_of_other_formulas": [{"formula": "VGa", "space_group": "P4/mmm", "share_of_atoms": 0.667, "formation_energy_eV_per_atom": -0.301, "structure_is_by_analogy": true}, {"formula": "Cr", "share_of_atoms": 0.333}], "energy_above_that_mixture_meV_per_atom": 87}, "notes_on_the_results": {"notes": ["The crystal lies 94 meV per atom above another structure of this formula, one from Alexandria in space group I4mm. That structure has a formation energy of −0.208 eV per atom and 13.8 Å³ per atom, and is listed with 3 atoms in its primitive cell. On its own mesh of k-points, that structure's gap is 0.3 eV in r²SCAN (a full calculation may find another magnetic order, and a gap that differs by about 1 eV)."]}, "run_times": {"relaxation_and_ground_state": ["The learned potential PET-OMat, first guess at the structure, which DFT may not use (3 atoms): 16 s on 4 vCPUs (AMD EPYC).", "r²SCAN single point, 13 runs: from 5 s (3 atoms, 1,125 k-points, light settings) to 36 s (6 atoms, 1,152 k-points, spin-polarised) on 4 vCPUs (Intel Xeon), summing to 3.2 min.", "r²SCAN single point, 7 runs (spin-polarised, light settings): from 8 s (6 atoms, 750 k-points) to 48 s (12 atoms, 400 k-points) on 16 vCPUs, summing to 2.4 min.", "r²SCAN relaxation, 4 runs (3 atoms, spin-polarised): from 42 s (1,125 k-points, 6 steps) to 48 s (1,050 k-points, 9 steps) on 4 vCPUs (Intel Xeon), summing to 3.1 min.", "r²SCAN relaxation, 3 runs: from 5 s (6 atoms, 486 k-points, spin-polarised, 7 steps) to 13 s (6 atoms, 525 k-points, spin-polarised, 8 steps) on 16 vCPUs, summing to 27 s.", "r²SCAN single point, 9 runs (3 atoms, spin-polarised): from 17 s (243 k-points) to 84 s (1,440 k-points, light settings) on 4 vCPUs (Intel Xeon), summing to 5.8 min.", "r²SCAN single point (6 atoms, 750 k-points, spin-polarised, light settings): 29 s on 16 vCPUs (Intel Xeon).", "r²SCAN single point with band energies (6 atoms, 1,152 k-points, bands at 330 k-points, spin-polarised): 17 s on 16 vCPUs (Intel Xeon).", "Together these used 1.8 vCPU-hours."]}}